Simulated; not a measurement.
{"formula": "LiBaMnO3", "space_group": "Cmcm", "property": "refractive index and optical absorption", "method": {"name": "r²SCAN+U by independent particles, moved to HSE06's gap, without excitons, local fields, phonons or spin–orbit coupling", "program": "dft", "known_error": "We have no test on magnets, and in our tests on 54 other crystals with direct gaps over 1.2 eV, it missed the refractive index measured below the gap by 3% on average."}, "notes": ["In a magnet one shift for all transitions is crude, and those within an ion's own shell, which colour many such crystals, are missing.", "The onsets share the error of HSE06's gap. In our tests on 44 magnetic insulators of 3d metals, HSE06 missed the measured gap, mostly an edge of absorption, by 0.7 eV on average, and was usually too wide.", "Coordinates of k are in the reciprocal axes of the conventional cell.", "The remaining notes are on the crystal's structure and ground state.", "In our tests on oxides, the gap in r²SCAN with a U missed measured ones by 0.5 eV on average, and was about as often too wide as too narrow.", "r²SCAN+U can choose the wrong magnetic order, or give one to a crystal that really has none."], "values": {"refractive_index_at_long_wavelengths": 1.98, "electronic_permittivity": 3.93, "refractive_index_at_589_nm": 2.03, "refractive_index_at_589_nm_by_polarisation": {"along a": 2.04, "along b": 1.92, "along c": 2.12}, "birefringence_at_long_wavelengths": 0.173, "birefringence_at_589_nm": 0.2, "abbe_number": 28, "onset_of_direct_absorption_at_1_per_μm_eV": 3.95, "onset_above_band_gap_eV": 0.81, "onset_of_direct_absorption_at_10_per_μm_eV": 4.12, "direct_absorption_at_589_nm_per_μm": 0, "efficiency_of_an_ideal_solar_cell_0.5_μm_thick_by_direct_absorption_percent": 0.3}, "structure": {"cell": {"a": 5.469, "b": 10.305, "c": 5.435}, "sites": [["Li", "4c", 0, 0.0742, 0.25], ["Ba", "4c", 0, 0.7786, 0.25], ["Mn", "4c", 0, 0.4625, 0.25], ["O", "4c", 0, 0.262, 0.25], ["O", "8e", 0.2596, 0, 0]], "relaxed_in": "r²SCAN+U (U = 1.7 eV on Mn)", "starting_structure": "a calculated one from the Alexandria database"}, "ground_state": {"method": "r²SCAN+U", "program": "dft", "energy_above_hull_meV_per_atom": 18, "magnetic_order": "antiferromagnetic"}, "notes_on_the_results": {"notes": ["Every transition is moved up by 1.40 eV, which makes the least direct gap 3.13 eV, as in HSE06. That is also its band gap.", "The transition across r²SCAN+U's least direct gap, at the zone-boundary point k = (0.5, 0.5, 0.5), is forbidden or nearly so: its Kane energy 2|p|²/m is under 0.01 eV. The first transition at that point whose mean Kane energy is 1 eV or more lies 2.82 eV higher.", "Direct absorption that is under 1 per μm, but can still matter in a thick piece, begins at the least direct gap of 3.13 eV.", "Some polarisation reaches 1 per μm at 3.92 eV, and at 4.33 eV all of them do, a spread of 0.41 eV. By axis, it is first reached at 4.14 eV along a, 4.33 eV along b and 3.92 eV along c.", "Up to 10 eV, the mean ε₂, smoothed by 0.1 eV, has peaks of 1.1 at 4.2 eV, 2.7 at 6.2 eV, 4.3 at 7.3 eV and 4.6 at 8.3 eV.", "Sunlight (AM1.5G) offers 1.2 mA/cm² above the band gap of 3.13 eV, of which a film 500 nm thick on a mirror, with no reflection at its front, absorbs 0.1. With only the radiative loss of a perfect absorber with that gap, a film's efficiency would be 0.3%."]}, "run_times": {"this_property": ["HSE06 single point with band energies (12 atoms, 48 k-points, bands at 3 k-points, spin-polarised): 34 s on 16 vCPUs (AMD EPYC).", "r²SCAN+U single point with independent-particle optics (12 atoms, 256 k-points, 101 bands, k·p interpolation between the k-points, spin-polarised): 2.8 min on 4 vCPUs (AMD EPYC).", "r²SCAN+U single point with independent-particle optics (12 atoms, 256 k-points, 1 k-point for the optics, 38 empty bands, spin-polarised): 2.2 min on 4 vCPUs (AMD EPYC).", "Together these used 29 vCPU-minutes."]}}